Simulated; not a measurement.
{"series": "H beside an impurity on one Ge site of Si₀.₅Ge₀.₅ (at Ge99) in a stack of Si₀.₅Ge₀.₅ on Si(001), by the impurity", "what_changes": "the impurity", "about": "These values are gathered from the members' own records, and the series may have further members that aren't given here. A pair of members is compared in the methods that have both. The methods disagree on it if two put it in opposite orders, each by more than any stated margin, and it's otherwise too close to tell if one is within that margin. Signs are counted likewise. A percentage is null where the mean size is within the margin. Agreement between methods doesn't show that they're right.", "quantities": [{"quantity": "the binding energy against the free atoms or radicals, in eV, with the Fermi level at mid-gap in Si₀.₅Ge₀.₅", "methods_and_checks": ["Plane-wave PAW DFT, with waves that fade out about a cutoff of 510 eV and end at 561, the one k-point (¼, ¼, ¼) and 0.01 eV of Gaussian smearing. The meta-GGA r²SCAN and the screened hybrid HSE06 each relaxed all the atoms, at a fixed lattice. The learned potential PET-MAD proposed the forms. Each defect is in its lowest held charge, and a group such as OH is whole unless a note says otherwise. A layer's band edges are calculated apart, in the same functional on a k-mesh, and lined up by the potential at its inner atoms. They are the bulk material's, and lack a thin layer's confinement, though a monolayer's are those of the lone sheet. A crystal's have r²SCAN's shift from spin–orbit coupling, which nothing else has, and a glass's lie in the tails of its bands. Against 10 measured activation energies of H₂'s reaction with dangling bonds and of the H's loss, with zero-point terms, HSE06 was 0.35 eV off on average (16% of their size). That missed our marks, but beat predicting no change between like cases. The others' mean misses were: HISS 0.36 eV (17%), r²SCAN 0.39 eV (18%). At the Si and Ge of a channel, its barriers counted from H₂ in the gas were on average 0.33 eV too low (21%), and its energies to free an H atom 0.48 eV too high (18%). Some of the measured barriers count from H₂ dissolved in the oxide, which could move that first error by 0.1 eV (6%) either way. Those are all in Si, SiGe, SiC or SiO₂, and no other material's, passivant's or step's energy was checked. r²SCAN's anharmonic X–H stretches were on average 2.6% from 12 measured ones, some of them on free surfaces. That failed our check, as it did no better between like cases than predicting no change. Against 10 measured levels of dangling bonds at Si and SiC under SiO₂, HSE06 was 0.58 eV off on average (28% of the gap). That failed our check, as it did no better between like cases than predicting no change. On Si its +1/0 levels were on average 0.31 eV too low (28%), and its 0/−1 levels 0.13 eV too high (12%). On SiC those of a C adatom over a second-layer C, which may not be the measured centre, were 2.01 eV too high (62%). Against 46 measured levels of main-group defects in bulk crystals, placed in the middle of such stacks' channels, HSE06 gave a value for 43, and was 0.13 eV off on average (7% of the gap). That missed our marks, but beat predicting no change between like cases. Against 24 measured levels of transition metals placed likewise, HSE06 was 0.18 eV off on average (13% of the gap). That passed our check. Against 7 measured valence offsets of heterojunctions, HSE06 was 0.12 eV off on average (23% of their size). That missed our marks, but beat predicting no change between like cases. HSE06's isotropic hyperfine couplings were a median of 22% from 9 measured ones. That missed our marks, but beat predicting no change between like cases. For Si₀.₅Ge₀.₅ on Si(001), the HSE06 barrier for holes from Si₀.₅Ge₀.₅ into Si, as a mean over its interfaces, is 0.15 eV (42%) over one laboratory's measurement."], "members": [{"member": "N", "note": "At mid-gap HSE06 has the charge −1 when bare, and 0 with the passivant. In HSE06's charge 0 and −2 the passivant isn't bonded to N241, as it is in the rest. A level between the two sorts moves the passivant, which may have a barrier.", "HSE06": 2.57, "HISS": 2.72, "r²SCAN": 2.55}, {"member": "P", "note": "At mid-gap HSE06 has the charge +1 when bare, and 0 with the passivant. In HSE06's charge +2 and 0 the passivant isn't bonded to P241, as it is in the rest. A level between the two sorts moves the passivant, which may have a barrier.", "HSE06": 1.29, "HISS": 1.15, "r²SCAN": 1.42}], "agreement": {"margin": 0.05, "all methods": {"on_each_member's_sign": {"agree": 2, "disagree": 0}, "on_each_pair's_order": {"agree": 1, "disagree": 0}}, "HISS against HSE06": {"on_each_member's_sign": {"agree": 2, "disagree": 0}, "on_each_pair's_order": {"agree": 1, "disagree": 0}, "mean_difference": 0.005, "mean_absolute_difference_as_percent_of_the_mean_size": 7.5, "mean_absolute_difference_in_changes_between_members_as_percent_of_their_mean_size": 22.7}, "r²SCAN against HSE06": {"on_each_member's_sign": {"agree": 2, "disagree": 0}, "on_each_pair's_order": {"agree": 1, "disagree": 0}, "mean_difference": 0.055, "mean_absolute_difference_as_percent_of_the_mean_size": 3.9, "mean_absolute_difference_in_changes_between_members_as_percent_of_their_mean_size": 11.7}}}, {"quantity": "the energy that passivation takes up, in eV, with atoms exchanged with their elements and the Fermi level at mid-gap in Si₀.₅Ge₀.₅", "methods_and_checks": ["Plane-wave PAW DFT, with waves that fade out about a cutoff of 510 eV and end at 561, the one k-point (¼, ¼, ¼) and 0.01 eV of Gaussian smearing. The meta-GGA r²SCAN and the screened hybrid HSE06 each relaxed all the atoms, at a fixed lattice. The learned potential PET-MAD proposed the forms. Each defect is in its lowest held charge, and a group such as OH is whole unless a note says otherwise. A layer's band edges are calculated apart, in the same functional on a k-mesh, and lined up by the potential at its inner atoms. They are the bulk material's, and lack a thin layer's confinement, though a monolayer's are those of the lone sheet. A crystal's have r²SCAN's shift from spin–orbit coupling, which nothing else has, and a glass's lie in the tails of its bands. Against 10 measured activation energies of H₂'s reaction with dangling bonds and of the H's loss, with zero-point terms, HSE06 was 0.35 eV off on average (16% of their size). That missed our marks, but beat predicting no change between like cases. The others' mean misses were: HISS 0.36 eV (17%), r²SCAN 0.39 eV (18%). At the Si and Ge of a channel, its barriers counted from H₂ in the gas were on average 0.33 eV too low (21%), and its energies to free an H atom 0.48 eV too high (18%). Some of the measured barriers count from H₂ dissolved in the oxide, which could move that first error by 0.1 eV (6%) either way. Those are all in Si, SiGe, SiC or SiO₂, and no other material's, passivant's or step's energy was checked. r²SCAN's anharmonic X–H stretches were on average 2.6% from 12 measured ones, some of them on free surfaces. That failed our check, as it did no better between like cases than predicting no change. Against 10 measured levels of dangling bonds at Si and SiC under SiO₂, HSE06 was 0.58 eV off on average (28% of the gap). That failed our check, as it did no better between like cases than predicting no change. On Si its +1/0 levels were on average 0.31 eV too low (28%), and its 0/−1 levels 0.13 eV too high (12%). On SiC those of a C adatom over a second-layer C, which may not be the measured centre, were 2.01 eV too high (62%). Against 46 measured levels of main-group defects in bulk crystals, placed in the middle of such stacks' channels, HSE06 gave a value for 43, and was 0.13 eV off on average (7% of the gap). That missed our marks, but beat predicting no change between like cases. Against 24 measured levels of transition metals placed likewise, HSE06 was 0.18 eV off on average (13% of the gap). That passed our check. Against 7 measured valence offsets of heterojunctions, HSE06 was 0.12 eV off on average (23% of their size). That missed our marks, but beat predicting no change between like cases. HSE06's isotropic hyperfine couplings were a median of 22% from 9 measured ones. That missed our marks, but beat predicting no change between like cases. For Si₀.₅Ge₀.₅ on Si(001), the HSE06 barrier for holes from Si₀.₅Ge₀.₅ into Si, as a mean over its interfaces, is 0.15 eV (42%) over one laboratory's measurement."], "members": [{"member": "N", "note": "At mid-gap HSE06 has the charge −1 when bare, and 0 with the passivant. In HSE06's charge 0 and −2 the passivant isn't bonded to N241, as it is in the rest. A level between the two sorts moves the passivant, which may have a barrier.", "HSE06": -0.3, "HISS": -0.45, "r²SCAN": -0.21}, {"member": "P", "note": "At mid-gap HSE06 has the charge +1 when bare, and 0 with the passivant. In HSE06's charge +2 and 0 the passivant isn't bonded to P241, as it is in the rest. A level between the two sorts moves the passivant, which may have a barrier.", "HSE06": 0.97, "HISS": 1.11, "r²SCAN": 0.91}], "agreement": {"margin": 0.05, "all methods": {"on_each_member's_sign": {"agree": 2, "disagree": 0}, "on_each_pair's_order": {"agree": 1, "disagree": 0}}, "HISS against HSE06": {"on_each_member's_sign": {"agree": 2, "disagree": 0}, "on_each_pair's_order": {"agree": 1, "disagree": 0}, "mean_difference": -0.005, "mean_absolute_difference_as_percent_of_the_mean_size": 22.8, "mean_absolute_difference_in_changes_between_members_as_percent_of_their_mean_size": 22.8}, "r²SCAN against HSE06": {"on_each_member's_sign": {"agree": 2, "disagree": 0}, "on_each_pair's_order": {"agree": 1, "disagree": 0}, "mean_difference": 0.015, "mean_absolute_difference_as_percent_of_the_mean_size": 11.8, "mean_absolute_difference_in_changes_between_members_as_percent_of_their_mean_size": 11.8}}}]}